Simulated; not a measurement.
{"fragment": "SiF2I", "formula": "SiF2I", "face": "tetragonal MoSi₂(110)", "about": "Part of a network of reactions for the thermal atomic layer deposition of MoSi2 on itself. The slab was cut from the crystal at rev-vdW-DF2's lattice (a = 3.215, c = 7.867 Å), and is 6.8 Å thick, with its lowest 50% of atoms held and Mo and Si outermost. In rev-vdW-DF2 its surface energy is 8% above that of the lowest face that was tried, (112), at chemical potentials midway between those of the film's equilibria with its two neighbouring solids. In rev-vdW-DF2's tests of this slab with Cl, CO and an adatom, a finer k-mesh than the energies' moved an energy of adsorption by up to 0.005 eV (0.2%), a wider cell (where the site was the same) by 0.007 eV (0.3%), and more held layers by 0.04 eV (2.1%), where the percentages are of those energies' mean size. The film is taken to be this form of the crystal, though it may grow in another, or be amorphous.", "method": "Plane-wave PAW DFT. rev-vdW-DF2 made the structures and vibrations, from starts that learned potentials proposed, and r²SCAN+rVV10, optB88-vdW and RPBE are single points on those structures. optB88-vdW is close kin to rev-vdW-DF2, so their agreement shows little, and RPBE has no dispersion, so it binds large fragments too weakly. A star marks what is adsorbed. Each fragment is alone in its cell on a clean face, where a film that grows is crowded and rough. Energies are electronic, with no zero-point energy unless they say so. The slab is Mo28Si56, with its lowest 42 atoms held, in a cell of 1.25 nm² by 22.5 Å, with a dipole correction. Its k-mesh is 2×2 shifted for structures and 3×3 for energies, which are extrapolated from a Gaussian smearing of 0.2 eV. Each energy had a search for lower electronic states. rev-vdW-DF2's also tested for a magnet, and the other methods have spin only where it found one. Free molecules and solids were relaxed in rev-vdW-DF2 too, in cells and meshes of their own, and each method has one cutoff for them and the slab. Atoms count as bonded within 1.22 times the sum of their covalent radii plus 0.1 Å, and hollows of different stacking aren't told apart. Wavenumbers are with the slab held still, so by the reduced mass the stretch of a bond to one of its atoms is too low, by up to about half where that atom is much the lighter.", "search": "The learned potential PET-MAD relaxed 112 starts, which were made by docking it at random sites. It then tried 64 changes to the lowest. Another learned potential relaxed 144 more starts. DFT relaxed 4 of the proposed structures.", "known_errors": ["Against 9 binding energies of H, O and small molecules on Ru, Rh and Ir, derived from measurements, the mean absolute error was 0.33 eV (29% of the mean size) in rev-vdW-DF2, 0.49 (43%) in r²SCAN+rVV10, 0.33 (29%) in optB88-vdW and 0.29 (25%) in RPBE. In rev-vdW-DF2, all of them were too strong. RPBE's error is mostly that of NH₃ and two alkanes, which it binds too weakly or not at all. In rev-vdW-DF2, 7 differences between them of over 0.2 eV (0.61 on average) were 25% off, and 100% had the right sign. So rev-vdW-DF2 missed our pass mark (0.2 eV and 25%, with differences under 50% off and 85% right in sign). Trends between faces are barely tested. No measured case had a halogen, a precursor or a large ligand, or was on Mo or a compound.", "A random 75 early fragments were searched again, about three times as hard and from another seed. In rev-vdW-DF2 that found a state over 0.1 eV lower (3% of a mean formation energy) in 6 of them, by at most 0.8 eV. The larger ones among them had had about 50 to 65 starts on PET-MAD, where later ones have 112."], "first_starts_that_became_something_else_on_PET-MAD": {"SiF2* + I*": 3, "SiFI* + F*": 1, "SiF* + F* + I*": 1}, "formation_energy_eV": {"reaction": "2 HF(g) + SiH4(g) + HI(g) → SiF2I* + 3.5 H2(g)", "rev-vdW-DF2": -5.14, "r²SCAN+rVV10": -5.28, "optB88-vdW": -5.24, "RPBE": -3.97, "range": "1.31 eV, 27% of their mean size (0.14 eV without RPBE)", "signs": "agree"}, "in_rev-vdW-DF2": {"bonded": "Si to 1 Mo; I to 1 Mo", "bonds_to_the_slab_Å": {"Si2–Mo(s)": [2.47], "I4–Mo(s)": [2.88]}, "own_bonds_Å": {"F1–Si2": 1.62, "Si2–F3": 1.61, "Si2–I4": 2.9}, "bader_charge_e": -0.42, "bader_charges_e": {"F1": -0.86, "Si2": 1.69, "F3": -0.86, "I4": -0.38}, "work_function_eV": {"clean": 4.45, "with_it": 5.07}, "d_band_centre_of_the_bonded_atoms_when_clean_eV": -0.11, "largest_move_of_a_slab_atom_Å": 0.11, "wavenumbers_cm-1": "30 36 55 101 103 127 168 171 222 344 792 833", "poses_and_their_eV_above_it_on_the_structures_mesh": [["Si to 1 Mo; I to 1 Mo", 0.0], ["Si to 1 Mo; I to 1 Mo", 0.04], ["Si to 1 Mo; I to 1 Mo", 0.05]], "structure_Å": "F1 0.00 0.00 3.30; Si2 1.20 -0.44 2.30; F3 2.48 -0.47 3.28; I4 0.65 -3.26 2.70; Mo(s) 1.31 0.23 -0.07; Mo(s) 0.47 -4.11 -0.05"}, "run_times": ["a search for a fragment's poses with the learned potential PET-MAD (88 atoms): 443 s on 16 vCPUs (AMD EPYC).", "relaxations with a learned potential, and not DFT (88 atoms): 21 s on one shared H100.", "rev-vdW-DF2 relaxation of a slab, 5 runs (84 to 88 atoms): 23 to 168 s each on 16 vCPUs (AMD EPYC, Intel Xeon).", "rev-vdW-DF2 single point on a slab, with a search for lower electronic states, 3 runs (84 to 88 atoms): 35 to 324 s each on 16 vCPUs (AMD EPYC, Intel Xeon).", "r²SCAN+rVV10 single point on a slab, with a search for lower electronic states, 2 runs (84 to 88 atoms): 238 to 251 s each on 16 vCPUs (Intel Xeon).", "optB88-vdW single point on a slab, with a search for lower electronic states, 2 runs (84 to 88 atoms): 48 to 63 s each on 16 vCPUs (AMD EPYC, Intel Xeon).", "RPBE single point on a slab, with a search for lower electronic states, 2 runs (84 to 88 atoms): 29 to 101 s each on 16 vCPUs (AMD EPYC, Intel Xeon).", "rev-vdW-DF2 force constants of an adsorbate by finite differences in the DFT code (88 atoms): 266 s on 16 vCPUs (AMD EPYC)."]}